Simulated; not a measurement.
{"formula": "Rb2NpIr3O12", "space_group": "R-3m", "property": "Mössbauer parameters", "of": {"nucleus": "193Ir"}, "method": {"name": "r²SCAN", "program": "dft", "known_error": "These runs use the DFT code's usual PAW data, as the ground state did."}, "notes": ["The hyperfine field rests on the calculated magnetic order, leaves out its orbital and dipolar parts, which can be as large, and isn't given as a value. It has hardly been tested at this nucleus, and may be several times off.", "Spin–orbit coupling is left out, which can move the gradients at and beside Np and Ir. In our tests it moved some heavy elements' by next to nothing, and Bi's in Bi₂Se₃ by over half.", "The gradients are those of the magnetic state, whose order, uneven filling of the orbitals or slight distortion can give a site a gradient or an asymmetry that the structure's symmetry forbids.", "The gradient at Ir depends on how its open d shell is filled, which spin–orbit coupling, left out here, can change. In our tests on four salts of Fe with nearly degenerate d orbitals, the splittings were mostly 1.6 to 3 times too large.", "A range runs over a site's atoms, which the magnetic state makes differ.", "The remaining notes are on the crystal's structure and ground state.", "A partly filled 5f shell has several states in r²SCAN, and a calculation can end in one that is up to 0.1 eV per atom above the lowest, with another gap and another ranking of the magnetic orders.", "The ground state's moments on neptunium are the spins alone, without the orbital moments that spin–orbit coupling brings. The real moments on neptunium, and their order, may be quite different, or they may vanish.", "r²SCAN puts the filled 5f levels of neptunium too high and the empty ones too low, which can close a gap, and then makes its magnetic order unreliable.", "Without a U, r²SCAN can turn an insulating oxide or halide with moments into a metal.", "The magnetic orders were compared without spin–orbit coupling, which is strong on Ir, and can change which is lowest.", "r²SCAN can give a metal moments that are too large, or that the real one lacks, and can choose the wrong order."], "caution": "The crystal's structure or ground state is in some doubt; see the notes after the results.", "values": {"sites": {"Ir": {"isomer_shift_mm_per_s": {"from": 0.15, "to": 0.26}, "quadrupole_splitting_mm_per_s": {"from": 3.26, "to": 4.82}, "Vzz_1e21_V_per_m2": {"from": 20.5, "to": 29.4}, "asymmetry": {"from": 0.43, "to": 0.63}, "contact_hyperfine_field_T": null}}}, "structure": {"cell": {"a": 7.148, "c": 18.499}, "sites": [["Rb", "6c", 0, 0, 0.3844], ["Np", "3a", 0, 0, 0], ["Ir", "9d", 0.5, 0, 0.5], ["O", "18h", 0.1309, 0.8691, 0.182], ["O", "18h", 0.1371, 0.8629, 0.9372]], "relaxed_in": "r²SCAN", "starting_structure": "a calculated one from the Alexandria database"}, "ground_state": {"method": "r²SCAN", "program": "dft", "energy_above_hull_meV_per_atom": 22, "magnetic_order": "ferrimagnetic", "kind_of_order_is_decided_in_this_method": false}, "notes_on_the_results": {"notes": ["The parameters are for atoms at rest. Velocities are for the γ ray of 73 keV. The splitting has the sign of eQVzz, for the ground level's tabulated quadrupole moment Q of +751 mb (Stone, IAEA, INDC(NDS)-0833, 2021).", "At Ir the calculation gives a contact hyperfine field of −22.4 to +36.7 T, counted as positive along the crystal's net spin moment.", "By Löwdin's projections in the DFT code, Ir's d orbitals hold 6.70 electrons, and dxy + dx²−y² − (dxz + dyz)/2 − dz² is +0.24, with z along the axis of Vzz. These counts move charge from anions to cations, so they compare only between sites with like neighbours, and to about 0.03 electron. A positive imbalance makes Vzz more positive, but uneven p orbitals, which aren't counted, often outweigh it.", "The isomer shift is against Ir metal, from the density at the nucleus by a straight line that is fitted to the measured shifts of 7 sites. So few sites make the known error itself unsure, and five of them are complex ions, which we calculated in salts of our own choice.", "The remaining notes are on the crystal's structure and ground state.", "The magnetic order is undecided, since the orders that were compared may have ended in different structures or states.", "In its magnetic order, a distortion strains the crystal by up to 0.3% and shifts atoms by up to 0.04 Å, which is averaged out in the structure that is given."]}, "run_times": {"this_property": ["r²SCAN single point with electric field gradients (18 atoms, 9×9×9 k-mesh, spin-polarised): 72 s on 16 vCPUs (Intel Xeon).", "r²SCAN single point with electric field gradients on a coarser k-mesh as a check (18 atoms, 7×7×7 k-mesh, spin-polarised): 76 s on 16 vCPUs (Intel Xeon).", "r²SCAN single point (18 atoms, 7×7×7 k-mesh, spin-polarised): 2.8 min on 16 vCPUs (Intel Xeon).", "Together these used 85 vCPU-minutes."]}}